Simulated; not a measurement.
{"formula": "MgSbF5", "space_group": "P2_1/c", "property": "refractive index and optical absorption", "method": {"name": "r²SCAN by independent particles, moved to HSE06's gap, without excitons, local fields, phonons or spin–orbit coupling", "program": "dft", "known_error": "In our tests on 54 crystals with direct gaps over 1.2 eV, it missed the refractive index measured below the gap by 3% on average, while Abbe numbers were about a quarter too high, and absorption near the edge was often only half the measured."}, "notes": ["If p, d or f levels of Sb form a band edge, spin–orbit coupling mixes them, which can brighten a weak or forbidden transition, though not one that parity forbids, and can shrink the spread between polarisations.", "The onsets rest on HSE06's gap, which is too narrow in such halides, and leave out excitons, which lower a real edge and so take back part of that error. In our tests on five, that gap lay from 1.5 eV under the measured edge of absorption to 0.3 above it.", "Coordinates of k are in the reciprocal axes of the conventional cell.", "The remaining notes are on the crystal's structure and ground state.", "The gap of a halide in r²SCAN is typically 25 to 35% too narrow, by our tests."], "caution": "The crystal's structure or ground state is in some doubt; see the notes after the results.", "values": {"refractive_index_at_long_wavelengths": 1.59, "electronic_permittivity": 2.53, "refractive_index_at_589_nm": 1.61, "refractive_index_at_589_nm_by_polarisation": {"perpendicular to the ab plane": 1.59, "along b": 1.62, "along a": 1.63}, "birefringence_at_long_wavelengths": 0.038, "birefringence_at_589_nm": 0.041, "abbe_number": 42, "onset_of_direct_absorption_at_1_per_μm_eV": 6.2, "onset_above_band_gap_eV": 0.6, "onset_of_direct_absorption_at_10_per_μm_eV": 6.46, "direct_absorption_at_589_nm_per_μm": 0, "efficiency_of_an_ideal_solar_cell_0.5_μm_thick_by_direct_absorption_percent": 0.0}, "structure": {"cell": {"a": 5.575, "b": 9.967, "c": 8.055, "beta": 121}, "sites": [["Mg", "4e", 0.0299, 0.0255, 0.3115], ["Sb", "4e", 0.4465, 0.723, 0.6707], ["F", "4e", 0.1354, 0.6031, 0.0347], ["F", "4e", 0.1929, 0.6748, 0.391], ["F", "4e", 0.2099, 0.5657, 0.6888], ["F", "4e", 0.3116, 0.0803, 0.8456], ["F", "4e", 0.3418, 0.1532, 0.4399]], "relaxed_in": "r²SCAN", "starting_structure": "a calculated one from the Materials Project"}, "ground_state": {"method": "r²SCAN", "program": "dft", "energy_above_hull_meV_per_atom": 39, "magnetic_order": "none"}, "notes_on_the_results": {"notes": ["Every transition is moved up by 0.89 eV, which makes the least direct gap 5.61 eV, as in HSE06. That is also its band gap, to within 0.02 eV.", "The transition across r²SCAN's least direct gap, at the zone-boundary point k = (0.5, 0, 0), is forbidden or nearly so: its Kane energy 2|p|²/m is under 0.01 eV. The first transition at that point whose mean Kane energy is 1 eV or more lies 0.61 eV higher.", "Direct absorption that is under 1 per μm, but can still matter in a thick piece, begins at the least direct gap of 5.61 eV.", "Some polarisation reaches 1 per μm at 6.18 eV, and at 6.52 eV all of them do, a spread of 0.35 eV. The first polarisation lies nearly perpendicular to the bc plane and the last along b, 90° apart.", "Up to 13 eV, the mean ε₂, smoothed by 0.1 eV, has peaks of 3.3 at 7.0 eV, 2.8 at 8.2 eV and 1.8 at 10.7 eV.", "The remaining notes are on the crystal's structure and ground state.", "Learned potentials relaxed some other structures of this formula and put them higher, and DFT didn't calculate them, so one may still be lower."]}, "run_times": {"this_property": ["HSE06 single point with band energies (28 atoms, 20 k-points, bands at 7 k-points): 39 s on 16 vCPUs (AMD EPYC).", "r²SCAN single point with independent-particle optics (28 atoms, 40 k-points, 203 bands, k·p interpolation between the k-points): 2.2 min on 4 vCPUs (AMD EPYC).", "r²SCAN single point with independent-particle optics (28 atoms, 40 k-points, 1 k-point for the optics, 53 empty bands): 42 s on 4 vCPUs (AMD EPYC).", "Together these used 22 vCPU-minutes."]}}